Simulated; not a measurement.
{"formula": "C6H6Li2O6", "space_group": "C2/m", "property": "large polarons", "method": {"name": "r²SCAN+rVV10, by Fröhlich's model and Feynman's solution of it, from the band masses, the Born charges and the vibrations at Γ, with the response to a field in r²SCAN", "program": "dft", "known_error": "In our tests on six simple semiconductors and halides, the electrons' coupling lay within 20% of the value that follows from measurements in five (listed by Devreese, arXiv:cond-mat/0004497) and was half of it in CuCl (whose measured phonon we took from memory), and holes, edges of d or f bands and compounds of Pb, Bi or Po weren't tested."}, "notes": ["Masses are in electron masses, at the polar phonons' energy from each band edge, and α is the Fröhlich coupling. The model leaves out short-range forces, which can trap a carrier whatever its α.", "Here k is in the reciprocal vectors of the cell that is given.", "The remaining notes are on the crystal's structure and ground state.", "The gap in r²SCAN+rVV10 is typically 20 to 30% too narrow, by our tests."], "values": {"electron_frohlich_coupling": 4.04, "electron_polaron_binding_meV": 297, "electron_polaron_mass_m_e": null, "hole_frohlich_coupling": 7.34, "hole_polaron_binding_meV": null, "hole_polaron_mass_m_e": null, "mean_longitudinal_polar_phonon_meV": 68}, "structure": {"cell": {"a": 15.827, "b": 6.237, "c": 7.889, "beta": 116.31}, "sites": [["Li", "4i", 0.101, 0, 0.0493], ["Li", "4i", 0.2828, 0, 0.9333], ["H", "4i", 0.1649, 0, 0.5212], ["H", "4i", 0.4874, 0, 0.1684], ["H", "8j", 0.175, 0.3175, 0.2933], ["H", "8j", 0.2445, 0.174, 0.2476], ["C", "4i", 0.0165, 0, 0.336], ["C", "4i", 0.0832, 0, 0.6795], ["C", "4i", 0.0948, 0, 0.5143], ["C", "4i", 0.4112, 0, 0.3355], ["C", "4i", 0.4179, 0, 0.5345], ["C", "4i", 0.493, 0, 0.3106], ["O", "4i", 0.0213, 0, 0.1817], ["O", "4i", 0.1491, 0, 0.8456], ["O", "4i", 0.3287, 0, 0.2012], ["O", "4i", 0.3405, 0, 0.5454], ["O", "8j", 0.1857, 0.256, 0.1901]], "relaxed_in": "r²SCAN+rVV10", "starting_structure": "a measured one from the Crystallography Open Database"}, "ground_state": {"method": "r²SCAN+rVV10", "program": "dft", "energy_above_hull_meV_per_atom": 170, "magnetic_order": "none"}, "notes_on_the_results": {"notes": ["ε∞ is 3.18 and ε₀ is 5.87, and 1/ε∞ − 1/ε₀, as a mean over directions, is 0.144. The longitudinal polar modes that screen most lie between 25 and 199 meV. One mean stands for them only roughly.", "Electrons, at a point near k = (0, 0.36, 0): the conductivity mass is 4.7, and α uses ⟨√m⟩² = 3.5. Summed over the polar modes, α is 4.04, and with a mean phonon of 69 meV the length √(ħ/2mω) is 4.0 Å. The polaron is bound by 297 meV, and its mass is 14. With the band's anisotropy, the coupling adds to the polaron's mass, to first order, as α = 4.62 would in a round band. By direction and band, the masses run from about 2.1 to 9.3 or more, so one mass stands for them only roughly. So heavy a carrier, with so short a length, may really be a small polaron, which this model doesn't describe. The band is no ellipsoid, and by a rough estimate its warping could change the polaron's mass by over a fifth. So the polaron's mass counts as no value.", "Holes, at a point near k = (0, 0.56, 0): the conductivity mass is 12, and α uses ⟨√m⟩² = 11. Summed over the polar modes, α is 7.34, and with a mean phonon of 68 meV the length √(ħ/2mω) is 2.2 Å. The polaron is bound by 589 meV, and its mass is 400. With the band's anisotropy, the coupling adds to the polaron's mass, to first order, as α = 9.29 would in a round band. By direction and band, the masses run from about 4.0 to 77 or more, so one mass stands for them only roughly. The polaron's binding and mass count as no value, since so strongly coupled a carrier may well trap itself and hop, which a large polaron's model doesn't describe. Many carriers would lie further from the edge than the band was followed, so the conductivity mass and the polaron's mass are rough.", "Each band within 0.12 eV of an edge is calculated out to 0.4 Å⁻¹ from it, and interpolated smoothly between the calculated directions. The conductivity mass is from the carriers' mean squared speed in those bands, by Boltzmann's weights. Their kT is set to two fifths of the phonons' energy, so that a parabolic band's current would be carried at that energy.", "For the coupling and the range of masses, a band is taken as a parabola in each direction, which understates α and the polaron's mass where it flattens further out. Where it doesn't reach the phonons' energy, the parabola is fitted where it comes nearest to that, and is rough. In the coupling, a split-off band counts by its Boltzmann factor at 300 K, or is left out if it's over 0.04 eV away and flat in some direction. A polaron's mass is the conductivity mass times the factor that Feynman's whole solution gives for the ellipsoid that best fits its band."]}, "run_times": {"this_property": ["r²SCAN+rVV10 finite-difference Γ-point phonons with their ground state (40 atoms, 48 k-points): 10 min on 16 vCPUs (Intel Xeon).", "r²SCAN DFPT permittivity and Born charges with their ground state (40 atoms, 48 k-points, further k-points of its own for the field's response): 34 s on 16 vCPUs (AMD EPYC).", "r²SCAN+rVV10 single point with band energies, 4 runs (40 atoms, 36 k-points): from 7 s (bands at 1 k-point) to 24 s (bands at 197 k-points) on 16 vCPUs (Intel Xeon), summing to 58 s.", "Together these used 3.1 vCPU-hours."]}}